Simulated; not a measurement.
{"reaction": "[Fe(H₂O)₆]³⁺ + C₃H₃N₂⁻ ⇌ [Fe(C₃H₄N₂)(OH)(H₂O)₄]²⁺ + H₂O", "what": "Binding of C₃H₃N₂⁻, to give Fe(III) with 1 × imidazole, at a net charge of +2", "ligand": {"name": "imidazole", "as_a_neutral_molecule": "C₃H₄N₂", "SMILES_without_its_movable_protons,_and_with_its_donors_numbered": "c1c[n-:1]c[n:2]1"}, "about": "An equilibrium in water at 25 °C and infinite dilution, of the sort that decides what wet etches, cleans and polishes dissolve and keep in solution. A complex here has one central atom, and is given in its lowest form found, with whatever number of bound waters that has. Ions and ligands are crossed to fill series, so many of these species would really precipitate, polymerise or react further, or form too slowly to be seen, and none of that is considered.", "series": ["Binding of C₃H₃N₂⁻, to give M(III) with 1 × imidazole, at a net charge of +2", "Binding of L, with a charge of −1, to give Fe(III) with 1 × L, at a net charge of +2", "Binding of C₃H₃N₂⁻, to give Fe(III) with n × imidazole, at a net charge of +3 − n"], "method": {"solvent": "There are two models of the water, both inside a continuum. The fuller one gives each solute 12 explicit outer waters, beyond any that are bound to its centre. The other has no outer waters. The continuum has no hydrogen bonds, and hydrates small or highly charged ions too weakly, so without outer waters a reaction that neutralises charge is often too favourable by many powers of ten.", "structures": "The learned potential OrbMol-v2, with a cheap continuum and corrections from DFT, searched the number of bound waters, the donors, the protons' places, the shape and the conformation. The lowest forms were then relaxed in B3LYP-D4 by PySCF, in C-PCM water with SMD's radii, with def2-SVP on H to F, def2-TZVP on heavier atoms (less the main groups' f functions), and diffuse functions on N, chalcogens and halogens. They were ranked by their free energy in ωB97M-V, the main method, less 8 kJ/mol for each bound water, which is our estimate of its gain from outer waters. The lowest was given outer waters, as were any close second and any likely form with one or two more bound waters, which may last only among outer ones. The lowest of those was then taken, by that method and the potential's vibrations, or by DFT's own where those were in doubt. It's used in every method. The model with no outer waters uses the form from which that cluster was begun, which needn't be its own lowest. Except under its clusters, a species is described below as it is with no outer waters.", "outer_waters": "The learned potential searched about 250 arrangements of the outer waters on that form, and B3LYP-D4 relaxed the whole of the likeliest cluster in which the solute keeps its protons and ligands. Its vibrations are from one-sided differences of DFT's forces, less the potential's estimate of their anharmonic error. A solute X has the chemical potential of X(H₂O)₁₂, less that of (H₂O)₁₂ at a twelfth of the liquid's concentration. One minimum so stands for the liquid's many arrangements. Bound waters may come off as it relaxes, which leaves more than 12 outer ones, and those further ones are subtracted at water's own chemical potential. The solute's conformation isn't searched again among the waters, so it may keep an inner hydrogen bond that they would really open. A free ligand, or an ion with only water's ligands, usually has the mean of two or three independent searches. Any CCSD(T) value with outer waters is ωB97M-V's, plus what CCSD(T) changes in the reaction without them, in which each proton is for this counted as H₃O⁺ less H₂O. There is none if a species has another form among the waters.", "free_energies": "All methods share the terms for nuclear motion: a rigid rotor with B3LYP-D4's unscaled harmonic vibrations, from differences of its forces, with Grimme's free-rotor entropy for modes under about 100 cm⁻¹. Small imaginary wavenumbers, which waters' nearly free turns often give, count as real. The terms include the spin's multiplicity and the symmetry number, which for a complex and its clusters is that of its donors on the nearest ideal polyhedron, halved if it's chiral and its ligand isn't. A linear complex has the whole molecule's, if that is larger. Other forms, conformers and orbital degeneracy aren't counted. Solutes are at 1 mol/L, and water is the pure liquid.", "stand_ins": "So it searched again, with a closed-shell element standing in for the centre, for the forms of [Fe(C₃H₄N₂)(OH)(H₂O)₄]²⁺. DFT relaxed both results with the real element, and the second was taken if it was clearly lower or a new form.", "energies": "Final energies are single points by PySCF, in the def2-TZVPD basis with density fitting, in SMD's continuum of water at 25 °C, with SMD18's radii for Br and I and at least 2 Å for each metal. Elements past Kr have def2's scalar-relativistic core potentials, and there is no other relativity, no spin–orbit coupling and no counterpoise correction. The second continuum is C-PCM, with 1.2 times the van der Waals radii (1.32 Å for H, and at least 2.4 Å for metals) and no surface tensions. The values in a vacuum are on the same structures. There most ions with two or more negative charges don't bind their last electrons, which only the basis holds in. Open shells are unrestricted. Several fillings of the centre's open shell were tried where its levels lie close.", "water": "With outer waters, a water molecule's chemical potential is the step from (H₂O)₁₂ to (H₂O)₁₃, by the means of about 16 searches of each. Without them, it's that of one molecule in the continuum, at 55.34 mol/L.", "properties": "Charges, spins and Wiberg's bond orders are of ωB97M-V's orbitals in SMD, in intrinsic atomic orbitals that are built on the free atoms' Hartree–Fock orbitals. The frontier levels are that calculation's too, where the lowest empty one is often a diffuse state, and the dipole is about the centre of mass.", "tests": "Of 464 species that were searched again with twice the starts, 13 came out over 14 kJ/mol lower with outer waters, which is 2.5 powers of ten in a constant, and 13 as much higher. The largest fall was 25 kJ/mol. Of 925 searches of outer waters on ions that had several, 1 ended over 25 kJ/mol above their middle one, or the lower of two. Such a stray is left out, but wouldn't be noticed in a complex with a ligand, which nearly always has only one. In 189 reactions with no outer waters, ωB97M-V/def2-QZVPPD was 2.9 kJ/mol from the main method on average (4.2% of their free energies' mean size). In 189 reactions with no outer waters, ωB97M-V by Psi4 was 0.9 kJ/mol from the main method on average (1.3% of their free energies' mean size).", "runs": "The runs below include those on rival forms, whose warnings needn't apply to the forms that are used."}, "doubts": ["Some of these results are doubtful; see the notes after them."], "results": [{"model": "with 12 outer waters", "equation": "[Fe(H₂O)₆]³⁺ + C₃H₃N₂⁻ ⇌ [Fe(C₃H₄N₂)(OH)(H₂O)₄]²⁺ + H₂O", "known_error": "Against 553 binding constants that were measured, or follow from measured constants, ωB97M-V's values with 12 outer waters were 2.5 powers of ten off on average (50% of their mean size), with a mean error of +1.8. The other methods' average misses were: PBE0-D3(BJ) 3.3, r²SCAN-D4 2.9, CCSD(T) 2.5 (on 131). Between like-charged cases that differ only in the ion or the ligand, the 2741 changes were off by 67% of their measured mean size, and 92% of the 1754 of a power of ten or more had the right sign. Within one oxidation state, the 2708 changes were off by 67% of their measured mean size, and 92% of the 1736 of a power of ten or more had the right sign. The check of ωB97M-V, whose marks were 2 powers of ten, 50% and 85%, was missed. For the 270 with a ligand that we class, like this one, as binding by one donor, the mean error was +0.3, with a standard deviation of 1.9. For the 51 with this case's charges, the mean error was +0.3, with a standard deviation of 2.1. For the 19 with this ion, the mean error was +2.4, with a standard deviation of 4.2. For the 24 with this ligand, the mean error was +1.0, with a standard deviation of 1.2.", "scatter": "Independent searches of one solute's outer waters scatter by about 6 kJ/mol, which here is a standard deviation of about 1.3 in the value.", "log₁₀ K of binding": {"ωB97M-V": 17.7, "PBE0-D3(BJ)": 16.9, "r²SCAN-D4": 17.3}, "agreement": "The 3 methods agree in sign, and span 0.8, or 5% of ωB97M-V's value. They share the structures and the model of the water, whose errors aren't in that spread."}, {"model": "with no outer waters", "equation": "[Fe(H₂O)₆]³⁺ + C₃H₃N₂⁻ ⇌ [Fe(C₃H₄N₂)(OH)(H₂O)₄]²⁺ + H₂O", "known_error": "Against 553 binding constants that were measured, or follow from measured constants, ωB97M-V's values with no outer waters were 9.3 powers of ten off on average (185% of their mean size), with a mean error of +9.3. The other methods' average misses were: PBE0-D3(BJ) 10.0, r²SCAN-D4 10.1, LC-ωPBE-D3(BJ) 10.4, CCSD(T) 9.1 (on 188). Between like-charged cases that differ only in the ion or the ligand, the 2741 changes were off by 121% of their measured mean size, and 93% of the 1754 of a power of ten or more had the right sign. Within one oxidation state, the 2708 changes were off by 120% of their measured mean size, and 93% of the 1736 of a power of ten or more had the right sign. The check of ωB97M-V, whose marks were 2 powers of ten, 50% and 85%, was missed. For the 270 with a ligand that we class, like this one, as binding by one donor, the mean error was +6.9, with a standard deviation of 5.1. For the 51 with this case's charges, the mean error was +10.5, with a standard deviation of 5.4. For the 19 with this ion, the mean error was +18.2, with a standard deviation of 9.7. For the 24 with this ligand, the mean error was +1.2, with a standard deviation of 1.1.", "log₁₀ K of binding": {"ωB97M-V": 30.0, "PBE0-D3(BJ)": 31.2, "r²SCAN-D4": 31.7, "LC-ωPBE-D3(BJ)": 33.0}, "agreement": "The 4 methods agree in sign, and span 3.0, or 10% of ωB97M-V's value. They share the structures and the model of the water, whose errors aren't in that spread.", "in_another_continuum": {"ωB97M-V in C-PCM": 40.6}}], "free_energy's_parts_kJ_per_mol": {"ωB97M-V energy in a vacuum": -1531.5, "ωB97M-V SMD solvation": 1349.0, "B3LYP-D4 nuclear motion, with spin and symmetry": 11.1, "total with no outer waters": -171.5, "ωB97M-V change to the model with outer waters": 70.2, "total with 12 outer waters": -101.2}, "species": [{"species": "[Fe(H₂O)₆]³⁺", "spin": "sextet", "spins_tried": ["sextet"], "ωB97M-V_⟨S²⟩": 8.754, "coordination_number": 6, "shape": "octahedral", "bonds_to_the_centre": [{"donor": "H₂O", "B3LYP-D4_lengths_Å": [2.031, 2.032, 2.033, 2.034, 2.035, 2.036], "ωB97M-V_bond_orders": [0.27, 0.26, 0.27, 0.27, 0.27, 0.27]}], "ωB97M-V_charges_e": {"Fe": 2.03, "H₂O, on average": 0.16}, "ωB97M-V_spin_on_the_centre": 4.42, "most_positive_proton": {"on": "O", "ωB97M-V_charge_e": 0.46, "B3LYP-D4_bond_length_Å": 0.974}, "ωB97M-V_levels_eV": {"highest filled": -12.939, "lowest empty": -2.692}, "ωB97M-V_dipole_D": 3.85, "ωB97M-V_SMD_solvation_energy_kJ_per_mol": -1959.8, "B3LYP-D4_zero_point_energy_kJ_per_mol": 389.2, "symmetry_number": 24, "searched": {"relaxations by the learned potential": 264, "constitutions ranked by DFT": 7, "forms that DFT began to relax": 4}, "its_clusters_with_outer_waters": [{"hydrogen_bonds_given_to_the_outer_waters": 12, "hydrogen_bonds_taken_from_them": 2, "ωB97M-V_charge_on_them_e": 1.03, "B3LYP-D4_bonds_to_the_centre_Å": {"H₂O": [2.023, 2.024, 2.038, 2.044, 2.055, 2.057]}, "ωB97M-V_chemical_potential_less_that_with_no_outer_waters_kJ_per_mol": -102.1}, {"hydrogen_bonds_given_to_the_outer_waters": 12, "hydrogen_bonds_taken_from_them": 1, "ωB97M-V_charge_on_them_e": 1.04, "B3LYP-D4_bonds_to_the_centre_Å": {"H₂O": [2.01, 2.022, 2.025, 2.03, 2.066, 2.083]}, "ωB97M-V_chemical_potential_less_that_with_no_outer_waters_kJ_per_mol": -101.3}, {"hydrogen_bonds_given_to_the_outer_waters": 12, "hydrogen_bonds_taken_from_them": 1, "ωB97M-V_charge_on_them_e": 1.06, "B3LYP-D4_bonds_to_the_centre_Å": {"H₂O": [2.021, 2.022, 2.025, 2.046, 2.066, 2.074]}, "ωB97M-V_chemical_potential_less_that_with_no_outer_waters_kJ_per_mol": -102.6}]}, {"species": "C₃H₃N₂⁻", "spin": "singlet", "ωB97M-V_most_negative_donor's_charge_e": -0.58, "ωB97M-V_levels_eV": {"highest filled": -7.769, "lowest empty": 1.489}, "ωB97M-V_dipole_D": 1.73, "ωB97M-V_SMD_solvation_energy_kJ_per_mol": -265.9, "B3LYP-D4_zero_point_energy_kJ_per_mol": 152.1, "symmetry_number": 2, "searched": {"relaxations by the learned potential": 132, "constitutions ranked by DFT": 1, "forms that DFT began to relax": 1}, "its_clusters_with_outer_waters": [{"hydrogen_bonds_given_to_the_outer_waters": 0, "hydrogen_bonds_taken_from_them": 4, "ωB97M-V_charge_on_them_e": -0.36, "ωB97M-V_chemical_potential_less_that_with_no_outer_waters_kJ_per_mol": 6.2}, {"hydrogen_bonds_given_to_the_outer_waters": 0, "hydrogen_bonds_taken_from_them": 4, "ωB97M-V_charge_on_them_e": -0.37, "ωB97M-V_chemical_potential_less_that_with_no_outer_waters_kJ_per_mol": -1.5}, {"hydrogen_bonds_given_to_the_outer_waters": 0, "hydrogen_bonds_taken_from_them": 4, "ωB97M-V_charge_on_them_e": -0.36, "ωB97M-V_chemical_potential_less_that_with_no_outer_waters_kJ_per_mol": -8.1}]}, {"species": "[Fe(C₃H₄N₂)(OH)(H₂O)₄]²⁺", "spin": "sextet", "spins_tried": ["sextet"], "ωB97M-V_⟨S²⟩": 8.757, "coordination_number": 6, "shape": "octahedral", "opposite_each_other": ["H₂O and H₂O", "H₂O and OH", "H₂O and ring N of C₃H₄N₂"], "bonds_to_the_centre": [{"donor": "ring N of C₃H₄N₂", "B3LYP-D4_lengths_Å": [2.065], "ωB97M-V_bond_orders": [0.3]}, {"donor": "OH", "B3LYP-D4_lengths_Å": [1.834], "ωB97M-V_bond_orders": [0.7]}, {"donor": "H₂O", "B3LYP-D4_lengths_Å": [2.103, 2.11, 2.159, 2.167], "ωB97M-V_bond_orders": [0.21, 0.21, 0.18, 0.16]}], "ωB97M-V_charges_e": {"Fe": 1.89, "C₃H₄N₂": 0.2, "H₂O, on average": 0.12, "OH": -0.55}, "ωB97M-V_spin_on_the_centre": 4.3, "the_ligands'_movable_protons_are_on": {"ring N": 1}, "most_positive_proton": {"on": "O", "ωB97M-V_charge_e": 0.447, "B3LYP-D4_bond_length_Å": 0.972}, "ωB97M-V_levels_eV": {"highest filled": -9.526, "lowest empty": -1.412}, "ωB97M-V_dipole_D": 7.04, "ωB97M-V_SMD_solvation_energy_kJ_per_mol": -845.9, "B3LYP-D4_zero_point_energy_kJ_per_mol": 484.2, "symmetry_number": 1, "searched": {"relaxations by the learned potential": 704, "constitutions ranked by DFT": 41, "forms that DFT began to relax": 20}, "other_forms": [{"form": "[Fe(C₃H₄N₂)(OH)(H₂O)₃]²⁺", "spin": "sextet", "shape": "trigonal bipyramidal", "donors": {"ring N of C₃H₄N₂": 1, "OH": 1, "H₂O": 3}, "the_ligands'_movable_protons_are_on": {"ring N": 1}, "free_energy_above_it_with_no_outer_waters_kJ_per_mol": {"ωB97M-V": 26.8, "PBE0-D3(BJ)": 19.9, "r²SCAN-D4": 23.9, "LC-ωPBE-D3(BJ)": 17.9}}], "B3LYP-D4_harmonic_wavenumbers_cm⁻¹": "23 58 70 80 105 115 123 142 153 155 160 171 174 176 195 210 225 237 272 299 340 347 394 411 417 432 540 597 602 616 620 621 641 655 695 762 867 894 930 964 1074 1102 1139 1202 1281 1366 1461 1537 1569 1571 1575 1580 1582 3279 3286 3296 3588 3732 3734 3736 3741 3781 3811 3812 3812 3820", "B3LYP-D4_atoms_Å": "Fe 0.000 0.000 0.000; C -2.498 3.236 1.183; C -1.625 2.219 1.462; N -1.293 1.586 0.275; C -1.953 2.209 -0.701; N -2.687 3.206 -0.183; H -2.991 3.964 1.820; H -1.216 1.900 2.417; H -1.915 1.963 -1.760; O 1.146 -1.825 0.124; O -1.390 -1.158 -1.087; O 1.351 0.766 1.418; O 0.862 0.629 -1.492; O -0.921 -0.913 1.736; H -3.282 3.837 -0.719; H 2.109 -1.701 0.169; H 0.994 -2.443 -0.612; H -1.594 -0.845 -1.984; H -2.243 -1.337 -0.656; H 2.253 0.948 1.104; H 1.441 0.273 2.252; H 1.490 0.071 -1.979; H -0.749 -1.863 1.839; H -1.879 -0.798 1.855", "its_clusters_with_outer_waters": [{"hydrogen_bonds_given_to_the_outer_waters": 10, "hydrogen_bonds_taken_from_them": 3, "ωB97M-V_charge_on_them_e": 0.59, "B3LYP-D4_bonds_to_the_centre_Å": {"ring N of C₃H₄N₂": [2.093], "OH": [1.863], "H₂O": [2.06, 2.092, 2.128, 2.206]}, "ωB97M-V_chemical_potential_less_that_with_no_outer_waters_kJ_per_mol": -42.0}], "the_first_cluster's_B3LYP-D4_atoms_Å": "Fe 0.000 0.000 0.000; C -2.227 3.556 0.821; C -1.091 2.790 0.878; N -1.315 1.619 0.179; C -2.561 1.680 -0.288; N -3.138 2.835 0.081; H -2.461 4.535 1.231; H -0.143 2.993 1.366; H -3.057 0.914 -0.879; O 0.965 -1.890 0.160; O -1.064 -0.684 -1.666; O 0.923 0.539 1.761; O 1.288 0.827 -1.061; O -1.519 -1.054 1.204; H -4.105 3.127 -0.157; H 1.954 -1.853 0.059; H 0.621 -2.609 -0.446; H -0.476 -1.064 -2.374; H -1.726 -1.390 -1.464; H 1.915 0.522 1.772; H 0.593 0.214 2.645; H 1.835 0.286 -1.672; H -1.095 -1.730 1.785; H -1.978 -0.432 1.831; O -0.067 -3.770 -1.433; H 0.117 -3.289 -2.268; H -1.012 -3.590 -1.249; O 0.065 -2.783 2.635; H 0.603 -2.658 1.823; H -0.126 -3.731 2.693; O 3.631 -1.604 -0.052; H 4.233 -2.302 0.247; H 3.769 -0.831 0.552; O -2.471 0.542 3.162; H -2.384 1.480 2.932; H -1.640 0.320 3.645; O -2.613 -2.698 -0.710; H -2.488 -2.206 0.132; H -3.567 -2.812 -0.829; O -0.043 -0.395 4.060; H 0.006 -1.345 3.825; H 0.470 -0.270 4.895; O 3.127 2.586 -0.242; H 2.375 2.017 -0.568; H 2.707 3.365 0.153; O 3.613 0.611 1.518; H 3.590 1.422 0.942; H 4.205 0.810 2.259; O -5.781 3.570 -0.611; H -5.846 4.407 -1.099; H -6.374 3.686 0.148; O 0.582 -1.904 -3.405; H 0.466 -1.857 -4.365; H 1.491 -1.564 -3.213; O 1.353 0.087 6.369; H 0.958 -0.324 7.155; H 2.265 -0.245 6.353; O 2.947 -0.853 -2.576; H 3.669 -0.523 -3.131; H 3.359 -1.188 -1.744"}], "notes_on_the_results": {"doubts": ["[Fe(C₃H₄N₂)(OH)(H₂O)₄]²⁺: In a cluster with outer waters: It has an imaginary wavenumber of 109i cm⁻¹, which was counted as real, so it may not be a minimum."]}, "run_times": ["a search by a learned potential (OrbMol-v2, with a cheap continuum), with single points by B3LYP-D4 in C-PCM water in PySCF, 4 runs (3 to 24 atoms): 18 to 528 s each on 8 vCPUs (AMD EPYC, Intel Xeon).", "relaxation of the likeliest forms by B3LYP-D4 in C-PCM water, in PySCF (22 atoms): 554 s on 8 vCPUs (AMD EPYC).", "a search by a learned potential (OrbMol-v2, with a cheap continuum), with single points and forces by B3LYP-D4 in C-PCM water in PySCF, 3 runs (22 to 27 atoms): 166 to 1,294 s each on 8 vCPUs (AMD EPYC).", "relaxation of the likeliest forms by B3LYP-D4 in C-PCM water, in PySCF, 2 runs (3 to 8 atoms): 17 to 31 s each on 4 vCPUs (AMD EPYC).", "vibrations by B3LYP-D4 in C-PCM water, in PySCF, 2 runs (3 to 8 atoms): 5 to 59 s each on 4 vCPUs (AMD EPYC).", "def2-TZVPD single points in PySCF, in four functionals in SMD water, and in ωB97M-V also in C-PCM and a vacuum, 9 runs (3 to 24 atoms): 11 to 1,772 s each on 4 vCPUs (AMD EPYC).", "vibrations by B3LYP-D4 in C-PCM water, in PySCF, 3 runs (19 to 24 atoms): 302 to 890 s each on 16 vCPUs (AMD EPYC).", "a search of outer waters by a learned potential (OrbMol-v2, with a cheap continuum), 7 runs (44 to 60 atoms): 441 to 1,110 s each on 32 vCPUs (AMD EPYC, Intel Xeon).", "relaxation with outer waters by B3LYP-D4 in C-PCM water, in PySCF, 6 runs (44 to 55 atoms): 346 to 1,444 s each on 16 vCPUs (AMD EPYC, Intel Xeon).", "vibrations with outer waters by B3LYP-D4 in C-PCM water, in PySCF, 16 runs (44 to 60 atoms): 1,259 to 2,541 s each on 32 vCPUs (AMD EPYC, Intel Xeon).", "def2-TZVPD single points in PySCF, in three functionals in SMD water, 6 runs (44 to 55 atoms): 520 to 1,897 s each on 16 vCPUs (AMD EPYC).", "relaxation of the likeliest forms by B3LYP-D4 in C-PCM water, in PySCF, 3 runs (24 to 27 atoms): 129 to 1,085 s each on 16 vCPUs (AMD EPYC).", "a search by a learned potential (OrbMol-v2, with a cheap continuum and a closed-shell stand-in for the centre), with single points and forces by B3LYP-D4 in C-PCM water in PySCF (24 atoms): 937 s on 8 vCPUs (AMD EPYC).", "relaxation with outer waters by B3LYP-D4 in C-PCM water, in PySCF (60 atoms): 1,098 s on 32 vCPUs (AMD EPYC).", "def2-TZVPD single points in PySCF, in three functionals in SMD water (60 atoms): 1,331 s on 32 vCPUs (AMD EPYC)."]}